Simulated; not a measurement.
{"property": "binding of a point defect to a dislocation", "host": "Si", "host_structure": "diamond-cubic", "dislocation": "perfect 60° dislocation", "burgers_vector": "1/2⟨110⟩, 3.85 Å long", "line": "⟨110⟩", "glide_plane": "{111}", "form": "glide set, with a 5/7 ring and its core atoms paired along the line (rings as seen along the line)", "defect": "interstitial C", "series": ["Interstitials at the perfect 60° dislocation (glide set) in Si, by defect", "Interstitial C at the dislocations of Si, by dislocation", "Interstitial C at the perfect 60° dislocation (glide set) in diamond-cubic elements, by host"], "definition": "The defect's energy in the perfect crystal less that at its best place found at the core, each over the same cell without it, so that a positive value means attraction. The defect is defined by the atoms added and removed, and may take any shape. The main value has the Fermi level at the middle of each method's own gap, and on each side the charge that HSE06 makes stable there, among those found. The cores' own bands keep their filling.", "cell": "A periodic cell of 576 atoms, 15.4 Å long along the line, has two straight dislocations of opposite sign. Each lies 18 Å from the nearest other, and the cell was strained to cancel its mean stress, except along the line. They were begun undissociated, and the cell is too small for widely split partials. One dislocation takes the defect.", "method": "Plane-wave PAW DFT in our DFT code, at 0 K, with no vibrations or spin–orbit coupling. Every run has a cutoff of 330 eV (the middle of its fade, and below the program's default for many elements) and Gaussian smearing of 0.01 eV. r²SCAN relaxed the structures, at its own lattice. The values in HSE06 and a dielectric-dependent r²SCAN hybrid (8.5% exact exchange, which is 1/ε∞ in r²SCAN) are single points on those. Each supercell's energy follows our DFT code's search for lower electronic states, magnetic ones included. The reference is a perfect supercell of 576 atoms with the same length along the line. Forces are under 0.02 eV/Å, at the k-point (¼, ¼, ¼). Charged cells have Kumagai and Oba's correction, with r²SCAN's static permittivity (a mean of 11.7), and the two cells are aligned by the potential at the atoms farthest from the cores. A charge counts only where our own test finds its carriers bound to the defect, and not spread through the cell or along a core. A carrier that only a hybrid's own relaxation would trap is missed.", "search": "At the core the learned potential PET-MAD made 96 relaxations, from unlike hollows and other places and from random leaps. At each charge of the main search another learned potential relaxed 76 starts. In 40 more in all, the interstitial had changed places with a near atom. DFT relaxed 9 structures: the lowest of those, and at other charges its own lowest. The perfect crystal was searched likewise, with 6 in DFT.", "known_errors": "This kind of calculation missed its small check against measurements. In Si, r²SCAN binds neutral O 44% and neutral B 90% more strongly than measured, and neutral Au 53% more weakly, though measurements average over sites. A weaker check of sites, mostly against images of nitride alloys, passed with 9 of 10: in eight cases in GaN, AlN and diamond (four from one experiment) r²SCAN puts the solute on the observed side of the core, as its size alone would, and in GaN it picks the dislocation that gathers more Al, but not the one that gathers more Mg. Binding energies in other hosts, and the charge levels, are unchecked. In 15 repeats, a cell with 1.8 times the atoms changed r²SCAN's binding by 0.025 eV (3%) on average, and by up to 0.08 eV (20%) for a charged dopant in GaAs. In 5, a longer line changed it by 0.016 eV (1%) on average. In 29 random cases, two searches from different seeds, one twice as wide and neither with exchanges of atoms, gave main values within 0.05 eV in 25. For a vacancy and an interstitial in SiC they differed by 0.6 and 0.7 eV (19 and 66%). In 6 cases the energy at some charge differed by over 0.1 eV, so the other charges and the levels are less sure. On 67 bindings in 14 semiconductors, r²SCAN in VASP differed by 0.024 eV (2%) on average, and at most by 0.18 eV (43%), for Cu in InP. That leaves out five in which VASP ended in another spin state, and those in which it gave no value. In 58 tests of r²SCAN, PBEsol and RPBE on small cells, these settings gave forces within 0.5% of those at 600 eV with the default cores.", "doubts": ["Some of these results are doubtful; see the notes after them."], "charge": {"at_the_core": 0, "in_the_perfect_crystal": 0}, "binding_energy_eV": {"r²SCAN": 1.95, "HSE06": 1.94, "dielectric-dependent r²SCAN hybrid": 1.97}, "agreement": "All find attraction. They span 0.03 eV, or 2% of their mean size.", "by_charge": {"+1": {"r²SCAN at the core": "leaves holes in a band", "r²SCAN in the perfect crystal": "3 Si at 1.76–1.85 Å, 1.0 μB"}, "0": {"r²SCAN at the core": "3 Si at 1.80–1.81 Å, 0.0 μB", "r²SCAN in the perfect crystal": "3 Si at 1.73–1.81 Å, 0.0 μB", "binding_eV": {"r²SCAN": 1.95, "HSE06": 1.94}}, "−1": {"r²SCAN at the core": "leaves electrons in a band", "r²SCAN in the perfect crystal": "3 Si at 1.76–1.80 Å, 1.0 μB"}, "−2": {"r²SCAN at the core": "leaves electrons in a band", "r²SCAN in the perfect crystal": "leaves electrons in a band"}}, "charge_levels": {"about": "Transitions between the charges that count, in eV above the perfect crystal's valence edge, so with no shallow, hydrogen-like ones. HSE06 has only the charges that r²SCAN makes stable, or nearly so, in or near its gap, at the core or in the crystal. The core's are given only within the window in which the clean core stays neutral, as judged by the clean array's bands and by opening a bond to trap two carriers.", "r²SCAN": {"crystal's_gap": 0.77, "in_the_perfect_crystal": {"+1/0": 0.12, "0/−1": 0.69}, "window": [0.21, 0.34], "at_the_core": "none found", "binding_eV_with_the_Fermi_level_at_the_window's_ends": [1.95, 1.95]}, "HSE06": {"crystal's_gap": 1.15, "in_the_perfect_crystal": {"+1/0": 0.32, "0/−1": 1.02}, "window": [0.23, 0.73], "at_the_core": "none found", "binding_eV_with_the_Fermi_level_at_the_window's_ends": [1.85, 1.94]}}, "by_place": {"about": "r²SCAN's binding at each unlike place that it relaxed, with the charge 0 there and in the perfect crystal.", "columns": ["x from the core's middle (Å)", "y", "the clean site's volume (% over the crystal's)", "nearest atoms", "binding (eV)"], "rows": [[1.7, -1.2, 3.8, "3 Si at 1.80–1.81 Å", 1.95], [1.2, -0.8, 6.2, "4 Si at 1.90–1.98 Å", 1.95], [-1.2, -1.2, 6.9, "3 Si at 1.78–1.81 Å", 1.94], [2.9, 0.0, 2.2, "3 Si at 1.84–1.85 Å", 1.87], [0.0, 0.2, 2.1, "3 Si at 1.74–1.83 Å", 1.69], [-1.1, 0.7, 0.5, "3 Si at 1.75–1.83 Å", 1.65]]}, "structures_in_r²SCAN": {"about": "Of the main states. Atoms are given in Å from the guest, with z along the line, and at the core y normal to {111}. The crystal's nearest neighbours are 2.36 Å apart. An interstitial's clean site is the six nearest atoms of the clean cell. A Löwdin charge depends on its basis, and suits only a comparison of the two places.", "clean_core": {"period_ang": 7.7, "in_7.70_ang_of_line": {"rings_of_3_4_5_or_7_atoms": {"5": 5, "7": 6}, "atoms_without_their_four_usual_neighbours": {}}, "shortest_and_longest_bonds_ang": {"Si–Si": [2.28, 2.54]}, "least_and_greatest_bond_angle_deg": [91, 138]}, "at_the_core": {"ang_from_the_core's_middle": 2.0, "side": "away from the extra half-plane (stretched)", "clean_site's_Voronoi_volume_percent_over_the_crystal's": 3.8, "electron's_potential_energy_at_the_clean_site_over_the_far_atoms'_eV": -0.12, "nearest_atoms": "3 Si at 1.80–1.81 Å", "host_atoms_that_moved_over_0.3_bonds": 1, "Lowdin_charge_e": -0.98, "moment_added_to_the_cell_muB": 0.0, "atoms": ["C 0.00 0.00 0.00", "Si -0.34 1.07 -1.40", "Si 1.03 1.25 0.77", "Si 0.02 -1.77 0.40", "Si 0.14 1.67 2.84", "Si 1.31 -2.75 -1.32", "Si 0.95 0.41 -3.21", "Si -2.29 -2.60 0.37", "Si 0.49 3.43 -0.51", "Si 1.26 -2.53 2.42", "Si 3.35 1.39 0.81", "Si 0.24 -1.89 -3.27", "Si -2.36 1.67 -2.49", "Si -2.17 1.68 2.85"]}, "in_the_perfect_crystal": {"nearest_atoms": "3 Si at 1.73–1.81 Å", "host_atoms_that_moved_over_0.3_bonds": 0, "Lowdin_charge_e": -1.02, "moment_added_to_the_cell_muB": 0.0, "relaxation_volume_from_the_cell's_pressure_ang3": 7.9, "atoms": ["C 0.00 0.00 0.00", "Si -1.41 1.01 0.01", "Si 1.43 1.12 0.01", "Si -0.58 -1.72 0.00", "Si 0.29 -2.60 -1.97", "Si 2.55 0.59 -1.97", "Si 0.29 -2.59 1.98", "Si 2.54 0.60 1.98", "Si -2.20 1.56 -2.07", "Si -2.20 1.56 2.09", "Si 2.50 -1.76 -1.95", "Si 2.50 -1.76 1.96", "Si 1.24 3.57 0.01", "Si -2.95 -2.36 0.01", "Si -0.89 0.63 -3.81", "Si -0.89 0.63 3.83"]}}, "notes_on_the_results": {"doubts": ["In r²SCAN the clean cell would itself take up charge at that Fermi level, so the neutral line isn't the true reference there."]}, "run_times": ["r²SCAN relaxation of the host alone in the dipole's cell, with a search for lower electronic states, in our DFT code (576 atoms): 521 s on 32 vCPUs (Intel Xeon).", "a search of a defect's sites and shapes, with the learned potential PET-MAD, 2 runs (576 atoms): 301 to 548 s each on 16 vCPUs (AMD EPYC, Intel Xeon).", "r²SCAN relaxation of the defect in the dipole's cell, with a search for lower electronic states, in our DFT code, 7 runs (577 atoms): 441 to 2,327 s each on 32 vCPUs (AMD EPYC).", "relaxations with a learned potential, and not DFT, 14 runs (577 atoms): 6 to 19 s each on one shared H100.", "r²SCAN relaxation of the defect in the dipole's cell, with a search for lower electronic states, in our DFT code, 2 runs (577 atoms): 51 to 55 s each on one H100.", "r²SCAN relaxation of the host after the guest has left, in the dipole's cell, with a search for lower electronic states, in our DFT code (576 atoms): 418 s on 32 vCPUs (AMD EPYC).", "HSE06 single point of the defect in the dipole's cell, with a search for lower electronic states, in our DFT code (577 atoms): 52 s on one H100.", "HSE06 single point of the host alone in the dipole's cell, with a search for lower electronic states, in our DFT code (576 atoms): 46 s on one H200.", "r²SCAN relaxation of carriers that the clean core traps, in the dipole's cell, with a search for lower electronic states, in our DFT code, 2 runs (576 atoms): 480 to 506 s each on 32 vCPUs (AMD EPYC).", "dielectric-dependent r²SCAN hybrid single point of the defect in the dipole's cell, with a search for lower electronic states, in our DFT code (577 atoms): 65 s on one H100.", "dielectric-dependent r²SCAN hybrid single point of the host alone in the dipole's cell, with a search for lower electronic states, in our DFT code (576 atoms): 60 s on one H200.", "r²SCAN relaxation of the host alone in the perfect supercell, with a search for lower electronic states, in our DFT code (576 atoms): 321 s on 32 vCPUs (AMD EPYC).", "r²SCAN relaxation of the defect in the perfect supercell, with a search for lower electronic states, in our DFT code, 6 runs (577 atoms): 381 to 2,068 s each on 32 vCPUs (AMD EPYC).", "HSE06 single point of the defect in the perfect supercell, with a search for lower electronic states, in our DFT code (577 atoms): 52 s on one H100.", "HSE06 single point of the host alone in the perfect supercell, with a search for lower electronic states, in our DFT code (576 atoms): 47 s on one H100.", "HSE06 single point of the defect in the perfect supercell, with a search for lower electronic states, in our DFT code, 2 runs (577 atoms): 48 to 49 s each on one H200.", "dielectric-dependent r²SCAN hybrid single point of the defect in the perfect supercell, with a search for lower electronic states, in our DFT code (577 atoms): 63 s on one H200.", "dielectric-dependent r²SCAN hybrid single point of the host alone in the perfect supercell, with a search for lower electronic states, in our DFT code (576 atoms): 56 s on one H200."]}